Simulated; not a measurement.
{"formula": "SrMg7Al5", "space_group": "Imm2", "property": "orbital make-up of the electronic states", "method": {"name": "r²SCAN, with Löwdin's projections of the states", "program": "our DFT code", "known_error": "In our tests on 61 crystals, our DFT code and VASP agreed within 0.05 eV on a centre and 1 point on a share nine times in ten, but another choice of orbitals often changes a share by 10 to 60% of itself, and typically moves a centre by 0.1 eV, or by 0.3 for an early metal's d and 0.7 for a metal's p."}, "notes": ["Our DFT code projects the states on free atoms' orbitals, made orthogonal by Löwdin's method, and our own script averages over energy, so counts and shares are approximate.", "A shell's centre is the mean energy of the middle 80% of its filled states, over all its element's atoms, and its marks are the means around their 10% and 90% points. Its count includes its share of the bonds, so a formally empty shell has one too.", "Energies are from the Fermi level, and states are counted down to −17 eV. A shell may have gaps between its marks, so its centre is a mean and needn't be a level. Weight in a distant band can pull a mark far out, and the centre too.", "Densities of states are of both spins, and are converged to about 5%, except beside narrow peaks and in dips. Those at the Fermi level are averaged over about 0.1 eV, so beside a steep edge they take in its tail.", "The empty d shell of Sr is projected on for the shares, and not for the counts.", "The d shell of Sr is wide enough to take in part of the neighbours' states, so its weight at the Fermi level can be too high."], "caution": "Some of these results are doubtful; see the notes after them.", "values": {"filled_shells": {"Al 3p": {"electrons_per_atom": 3.0, "centre_eV": -3.05, "lower_mark_eV": -6.3, "upper_mark_eV": -0.7}}, "states_at_the_fermi_level_per_eV_per_atom": 0.37, "mean_states_per_eV_per_atom_in_ranges_from_the_fermi_level": {"−1.5 to 0 eV": 0.38, "−0.3 to 0 eV": 0.38, "0 to 0.3 eV": 0.37, "0 to 1.5 eV": 0.43}, "shares_at_the_fermi_level_percent": {"Al 3p": 39, "Sr 4d": 11, "the rest": 50}, "states_at_the_fermi_level_per_eV_per_atom_of_its_element": {"Sr 4d": 0.5, "Al 3p": 0.37}}, "structure": {"cell": {"a": 5.61, "b": 9.908, "c": 9.991}, "sites": [["Sr", "2a", 0, 0, 0], ["Mg", "2a", 0, 0, 0.3475], ["Mg", "2a", 0, 0, 0.6423], ["Mg", "2b", 0, 0.5, 0.2715], ["Mg", "4d", 0, 0.2877, 0.4955], ["Mg", "4d", 0, 0.3526, 0.9929], ["Al", "2b", 0, 0.5, 0.7169], ["Al", "8e", 0.2498, 0.2545, 0.7448]], "relaxed_in": "r²SCAN", "starting_structure": "a calculated one from the Alexandria database"}, "ground_state": {"method": "r²SCAN", "program": "our DFT code", "energy_above_hull_meV_per_atom": 21, "magnetic_order": "none"}, "notes_on_the_results": {"notes": ["Within 1.5 eV of the Fermi level the density of states, per eV and atom and averaged over about 0.1 eV, is highest (0.52) at +0.75 eV. Within 1.5 eV of the Fermi level it is lowest (0.34) at −1.45 eV.", "The rest of the states lies in shells that aren't named, such as most elements' outer s, or in no orbital, as between the atoms. At the Fermi level it is so large that the named shells are a poor description. Most metals' empty p shells aren't projected on, so their neighbours' counts and shares take in part of that weight."]}, "run_times": {"this_property": ["Our DFT code, r²SCAN single point with density of states, 2 runs (13 atoms, 7×7×7 k-mesh, 14×14×14 k-mesh for the density of states): 56 to 82 s each on 16 vCPUs (AMD EPYC).", "Of these, the runs added for the analysis of the shells (methods run: r²SCAN) used 22 vCPU-minutes.", "Of these, the runs added for the analysis of the Fermi level (methods run: r²SCAN) used 15 vCPU-minutes.", "A calculation may also rest on runs that weren't added for it."]}}